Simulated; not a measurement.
{"series": "On β-ZrF₄(100) with one added ZrF₄ unit, ZnL₂ hands one L to one Zr atom, and leaves with one of the surface's halogen atoms", "what_changes": "the ligand L", "about": "These values are gathered from the members' own records, and the series may have further members that aren't given here. A pair of members is compared in the methods that have both. The methods disagree on it if two put it in opposite orders, each by more than any stated margin, and it's otherwise too close to tell if one is within that margin. Signs are counted likewise. A percentage is null where the mean size is within the margin. Agreement between methods doesn't show that they're right.", "quantities": [{"quantity": "the saddle's energy from the gas, in eV", "methods_and_checks": ["A model of a step in thermal atomic layer etching. Materials and reagents are varied systematically, so this pair needn't be a known or workable etch. A star marks what is bound to the surface. Each gas is the one written molecule, though some would condense or form dimers, as those of Al and Ga do strongly. Plane-wave PAW DFT on slabs in the DFT code, with no zero-point terms. A learned potential proposed the structures, r²SCAN+rVV10 converged them, and any other method is a single point on those. This sort missed our check against the temperatures at which chlorosilanes begin to exchange Cl for F on fluoride powders, which tests only an order. Over 14 cases, the path's highest point over the free reagent in r²SCAN+rVV10 put 16 of 22 like pairs (73%) in the measured order, where the mark was 75% and chance gives 50%. No other reagent or sort of surface was tested. Si(CH₃)₄, which doesn't react, lay above SiCl₄ on 5 of the 5 fluorides that have both values, where the mark was 5 of 6. No single step's measured barrier was found. RPBE has no dispersion term, so can put a state that dispersion binds, as it does a large adsorbed molecule, far too high. The methods' agreement is therefore also counted without it. A search with twice the effort and another seed led DFT to a highest saddle or a product over 0.1 eV lower in 8 of 28 repeated cases (by up to 1.19 eV), and to another sort of outcome in 3. On bare oxides alone, it found a lower one in 4 of 7. "], "members": [{"member": "CH₃", "note": "F* + Zn(CH₃)₂ → CH₃* + ZnF(CH₃). Zn goes to a terminal F of the same Zr atom. The Zn–F bond is already made at the path's start, and its forming may have a barrier. In r²SCAN+rVV10 this path's own products lie 1.8 eV above the saddle. Its starting surface lies 0.1 eV above its lowest form. Its own record lists a doubt.", "r²SCAN+rVV10": -0.52, "HSE06-D3(BJ)": -0.4, "rev-vdW-DF2": -0.15, "RPBE": 0.6, "ωB97M-V": -0.48}, {"member": "C₂H₅", "note": "F* + Zn(C₂H₅)₂ → C₂H₅* + ZnF(C₂H₅). Zn goes to a terminal F that isn't bonded to that Zr atom. In r²SCAN+rVV10 this path's own products lie 2.3 eV above the saddle. Its starting surface lies 0.1 eV above its lowest form. Its own record lists a doubt.", "r²SCAN+rVV10": -0.63, "HSE06-D3(BJ)": -0.48, "rev-vdW-DF2": -0.19, "RPBE": 0.87, "ωB97M-V": -0.55}], "agreement": {"margin": 0.03, "all methods but RPBE": {"on_each_member's_sign": {"agree": 2, "disagree": 0}, "on_each_pair's_order": {"agree": 1, "disagree": 0}}, "all methods": {"on_each_member's_sign": {"agree": 0, "disagree": 2}, "on_each_pair's_order": {"agree": 0, "disagree": 1}}, "HSE06-D3(BJ) against r²SCAN+rVV10": {"on_each_member's_sign": {"agree": 2, "disagree": 0}, "on_each_pair's_order": {"agree": 1, "disagree": 0}, "mean_difference": 0.135, "mean_absolute_difference_as_percent_of_the_mean_size": 23.5, "mean_absolute_difference_in_changes_between_members_as_percent_of_their_mean_size": 27.3}, "rev-vdW-DF2 against r²SCAN+rVV10": {"on_each_member's_sign": {"agree": 2, "disagree": 0}, "on_each_pair's_order": {"agree": 1, "disagree": 0}, "mean_difference": 0.405, "mean_absolute_difference_as_percent_of_the_mean_size": 70.4, "mean_absolute_difference_in_changes_between_members_as_percent_of_their_mean_size": 63.6}, "ωB97M-V against r²SCAN+rVV10": {"on_each_member's_sign": {"agree": 2, "disagree": 0}, "on_each_pair's_order": {"agree": 1, "disagree": 0}, "mean_difference": 0.06, "mean_absolute_difference_as_percent_of_the_mean_size": 10.4, "mean_absolute_difference_in_changes_between_members_as_percent_of_their_mean_size": 36.4}, "RPBE against r²SCAN+rVV10": {"on_each_member's_sign": {"agree": 0, "disagree": 2}, "on_each_pair's_order": {"agree": 0, "disagree": 1}, "mean_difference": 1.31, "mean_absolute_difference_as_percent_of_the_mean_size": 227.8, "mean_absolute_difference_in_changes_between_members_as_percent_of_their_mean_size": 345.5}}}, {"quantity": "the adsorption energy, in eV", "methods_and_checks": ["A model of a step in thermal atomic layer etching. Materials and reagents are varied systematically, so this pair needn't be a known or workable etch. A star marks what is bound to the surface. Each gas is the one written molecule, though some would condense or form dimers, as those of Al and Ga do strongly. Plane-wave PAW DFT on slabs in the DFT code, with no zero-point terms. A learned potential proposed the structures, r²SCAN+rVV10 converged them, and any other method is a single point on those. This sort missed our check against the temperatures at which chlorosilanes begin to exchange Cl for F on fluoride powders, which tests only an order. Over 14 cases, the path's highest point over the free reagent in r²SCAN+rVV10 put 16 of 22 like pairs (73%) in the measured order, where the mark was 75% and chance gives 50%. No other reagent or sort of surface was tested. Si(CH₃)₄, which doesn't react, lay above SiCl₄ on 5 of the 5 fluorides that have both values, where the mark was 5 of 6. No single step's measured barrier was found. RPBE has no dispersion term, so can put a state that dispersion binds, as it does a large adsorbed molecule, far too high. The methods' agreement is therefore also counted without it. A search with twice the effort and another seed led DFT to a highest saddle or a product over 0.1 eV lower in 8 of 28 repeated cases (by up to 1.19 eV), and to another sort of outcome in 3. On bare oxides alone, it found a lower one in 4 of 7. "], "members": [{"member": "CH₃", "note": "F* + Zn(CH₃)₂ → CH₃* + ZnF(CH₃). Its starting surface lies 0.1 eV above its lowest form. Its own record lists a doubt.", "r²SCAN+rVV10": -0.8, "HSE06-D3(BJ)": -0.74, "rev-vdW-DF2": -0.51, "RPBE": 0.41, "ωB97M-V": -0.73}, {"member": "C₂H₅", "note": "F* + Zn(C₂H₅)₂ → C₂H₅* + ZnF(C₂H₅). Its starting surface lies 0.1 eV above its lowest form. Its own record lists a doubt.", "r²SCAN+rVV10": -0.82, "HSE06-D3(BJ)": -0.79, "rev-vdW-DF2": -0.54, "RPBE": 0.34, "ωB97M-V": -0.72}], "agreement": {"margin": 0.03, "all methods but RPBE": {"on_each_member's_sign": {"agree": 2, "disagree": 0}, "on_each_pair's_order": {"agree": 0, "disagree": 0, "too_close_to_tell": 1}}, "all methods": {"on_each_member's_sign": {"agree": 0, "disagree": 2}, "on_each_pair's_order": {"agree": 0, "disagree": 0, "too_close_to_tell": 1}}, "HSE06-D3(BJ) against r²SCAN+rVV10": {"on_each_member's_sign": {"agree": 2, "disagree": 0}, "on_each_pair's_order": {"agree": 0, "disagree": 0, "too_close_to_tell": 1}, "mean_difference": 0.045, "mean_absolute_difference_as_percent_of_the_mean_size": 5.6, "mean_absolute_difference_in_changes_between_members_as_percent_of_their_mean_size": null}, "rev-vdW-DF2 against r²SCAN+rVV10": {"on_each_member's_sign": {"agree": 2, "disagree": 0}, "on_each_pair's_order": {"agree": 0, "disagree": 0, "too_close_to_tell": 1}, "mean_difference": 0.285, "mean_absolute_difference_as_percent_of_the_mean_size": 35.2, "mean_absolute_difference_in_changes_between_members_as_percent_of_their_mean_size": null}, "ωB97M-V against r²SCAN+rVV10": {"on_each_member's_sign": {"agree": 2, "disagree": 0}, "on_each_pair's_order": {"agree": 0, "disagree": 0, "too_close_to_tell": 1}, "mean_difference": 0.085, "mean_absolute_difference_as_percent_of_the_mean_size": 10.5, "mean_absolute_difference_in_changes_between_members_as_percent_of_their_mean_size": null}, "RPBE against r²SCAN+rVV10": {"on_each_member's_sign": {"agree": 0, "disagree": 2}, "on_each_pair's_order": {"agree": 0, "disagree": 0, "too_close_to_tell": 1}, "mean_difference": 1.19, "mean_absolute_difference_as_percent_of_the_mean_size": 146.3, "mean_absolute_difference_in_changes_between_members_as_percent_of_their_mean_size": null}}}, {"quantity": "the reaction energy, in eV", "methods_and_checks": ["A model of a step in thermal atomic layer etching. Materials and reagents are varied systematically, so this pair needn't be a known or workable etch. A star marks what is bound to the surface. Each gas is the one written molecule, though some would condense or form dimers, as those of Al and Ga do strongly. Plane-wave PAW DFT on slabs in the DFT code, with no zero-point terms. A learned potential proposed the structures, r²SCAN+rVV10 converged them, and any other method is a single point on those. This sort missed our check against the temperatures at which chlorosilanes begin to exchange Cl for F on fluoride powders, which tests only an order. Over 14 cases, the path's highest point over the free reagent in r²SCAN+rVV10 put 16 of 22 like pairs (73%) in the measured order, where the mark was 75% and chance gives 50%. No other reagent or sort of surface was tested. Si(CH₃)₄, which doesn't react, lay above SiCl₄ on 5 of the 5 fluorides that have both values, where the mark was 5 of 6. No single step's measured barrier was found. RPBE has no dispersion term, so can put a state that dispersion binds, as it does a large adsorbed molecule, far too high. The methods' agreement is therefore also counted without it. A search with twice the effort and another seed led DFT to a highest saddle or a product over 0.1 eV lower in 8 of 28 repeated cases (by up to 1.19 eV), and to another sort of outcome in 3. On bare oxides alone, it found a lower one in 4 of 7. "], "members": [{"member": "CH₃", "note": "F* + Zn(CH₃)₂ → CH₃* + ZnF(CH₃). The surfaces before and after are each in the lowest form that was found with the ligand on that atom, and not the path's own. Any moves count from a rebuilt surface, 0.06 eV below the prepared one in r²SCAN+rVV10, in which the Zr atom has 6 F as neighbours. r²SCAN+rVV10 chose those forms, and in rev-vdW-DF2, RPBE and HSE06-D3(BJ) the path's own starting surface is lower. Its own record lists a doubt.", "r²SCAN+rVV10": 1.3, "rev-vdW-DF2": 1.11, "RPBE": 0.6, "HSE06-D3(BJ)": 1.07, "ωB97M-V": 1.34}, {"member": "C₂H₅", "note": "F* + Zn(C₂H₅)₂ → C₂H₅* + ZnF(C₂H₅). The surfaces before and after are each in the lowest form that was found with the ligand on that atom, and not the path's own. Any moves count from a rebuilt surface, 0.06 eV below the prepared one in r²SCAN+rVV10, in which the Zr atom has 6 F as neighbours. r²SCAN+rVV10 chose those forms, and in rev-vdW-DF2, RPBE and HSE06-D3(BJ) the path's own starting surface is lower. Its own record lists a doubt.", "r²SCAN+rVV10": 0.83, "rev-vdW-DF2": 0.68, "RPBE": 0.37, "HSE06-D3(BJ)": 0.64, "ωB97M-V": 0.9}], "agreement": {"margin": 0.03, "all methods but RPBE": {"on_each_member's_sign": {"agree": 2, "disagree": 0}, "on_each_pair's_order": {"agree": 1, "disagree": 0}}, "all methods": {"on_each_member's_sign": {"agree": 2, "disagree": 0}, "on_each_pair's_order": {"agree": 1, "disagree": 0}}, "rev-vdW-DF2 against r²SCAN+rVV10": {"on_each_member's_sign": {"agree": 2, "disagree": 0}, "on_each_pair's_order": {"agree": 1, "disagree": 0}, "mean_difference": -0.17, "mean_absolute_difference_as_percent_of_the_mean_size": 16.0, "mean_absolute_difference_in_changes_between_members_as_percent_of_their_mean_size": 8.5}, "HSE06-D3(BJ) against r²SCAN+rVV10": {"on_each_member's_sign": {"agree": 2, "disagree": 0}, "on_each_pair's_order": {"agree": 1, "disagree": 0}, "mean_difference": -0.21, "mean_absolute_difference_as_percent_of_the_mean_size": 19.7, "mean_absolute_difference_in_changes_between_members_as_percent_of_their_mean_size": 8.5}, "ωB97M-V against r²SCAN+rVV10": {"on_each_member's_sign": {"agree": 2, "disagree": 0}, "on_each_pair's_order": {"agree": 1, "disagree": 0}, "mean_difference": 0.055, "mean_absolute_difference_as_percent_of_the_mean_size": 5.2, "mean_absolute_difference_in_changes_between_members_as_percent_of_their_mean_size": 6.4}, "RPBE against r²SCAN+rVV10": {"on_each_member's_sign": {"agree": 2, "disagree": 0}, "on_each_pair's_order": {"agree": 1, "disagree": 0}, "mean_difference": -0.58, "mean_absolute_difference_as_percent_of_the_mean_size": 54.5, "mean_absolute_difference_in_changes_between_members_as_percent_of_their_mean_size": 51.1}}}]}